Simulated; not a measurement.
{"formula": "AmAsO4", "space_group": "I4_1/a", "property": "phonon spectrum", "method": {"name": "harmonic phonons by finite displacements in r²SCAN", "program": "The DFT code for the forces and phonopy 4.13 for the interpolation, with our own scripts for the force constants and sums", "known_error": "In our tests of r²SCAN on magnetic insulators, mostly with a U, the highest optical frequency at Γ, without any longitudinal shift, was typically 1% from the measured one and at worst 35% (17 crystals), and the entropy, which lacks the spins' part, up to 22% too low (4)."}, "notes": ["The force constants are from frozen waves at 4 distinct wavevectors, on a superlattice that is at least 10 Å across.", "The LO–TO splitting is from Born charges and ε∞ found by perturbation theory with PBEsol+U, on the crystal as relaxed in PBEsol+U, with a U of 4 eV on Am, so the longitudinal modes and the highest frequency are less sure than the rest.", "The optical frequencies at Γ are without the shift of the longitudinal modes.", "The sums over the modes are given whether or not the crystal survives to each temperature, and leave out anharmonicity, thermal expansion and the spins' part.", "An instability between the calculated wavevectors could be missed, as could a weak one to a uniform strain.", "The Debye temperature is that of a Debye spectrum with the same mean frequency, and can lie far from the usual one, which rests on the sound waves.", "The dispersion's lines are in the reciprocal axes of the conventional cell, and run from Γ up to the wave that doubles the primitive cell. A point with * is interpolated, which is least sure for the lowest branches, and can make a real mode imaginary. At ζ = 0 the longitudinal modes have their shift for that direction.", "Wavevectors q are in the reciprocal axes of the conventional cell.", "The vibrations are calculated without spin–orbit coupling, which can shift them with such heavy atoms.", "We haven't tested the vibrations of any compound of Np, Pu, Am or Cm against measurement.", "The remaining notes are on the crystal's structure and ground state.", "Nearly all the compounds of Am from which the hull is built are copies of like elements' compounds, so a missing competing phase is likelier than usual.", "A partly filled 5f shell has several states in r²SCAN, and a calculation can end in one that is up to 0.1 eV per atom above the lowest, with another gap and another ranking of the magnetic orders. In our tests against measurement, r²SCAN bound trivalent americium too weakly, by about 0.8 eV for each Am atom, and tetravalent by 0.4. So it can make americium divalent where it really isn't.", "The ground state's moments on americium are the spins alone, without the orbital moments that spin–orbit coupling brings. In trivalent americium, the usual kind, the orbital moment cancels the spin, so americium may really have no moment.", "r²SCAN puts the filled 5f levels of americium too high and the empty ones too low, so the real gap may be much wider than r²SCAN's, as it was by 1.5 to 2 eV in our tests of three dioxides.", "The ground state's two gaps alone don't show whether spin–orbit coupling has inverted the bands.", "With spin–orbit coupling a gap in r²SCAN is usually too narrow, unless the bands are inverted, so it needn't be nearer the real one than the gap without.", "r²SCAN can choose the wrong magnetic order, or give one to a crystal that really has none."], "structure": {"origin_choice": 2, "cell": {"a": 5.124, "c": 11.502}, "sites": [["Am", "4a", 0, 0.25, 0.125], ["As", "4b", 0, 0.25, 0.625], ["O", "16f", 0.1376, 0.0059, 0.704]], "relaxed_in": "r²SCAN", "starting_structure": "a guess, made by putting other elements into another crystal's structure, with its cell estimated from like compounds, by learned potentials and a fit to DFT's volumes"}, "values": {"has_imaginary_modes": false, "highest_frequency_cm-1": 859, "optical_frequencies_at_gamma_cm-1": [92, 92, 111, 144, 144, 155, 184, 184, 189, 227, 227, 239, 284, 284, 287, 304, 352, 376, 384, 384, 432, 432, 462, 464, 478, 742, 757, 757, 764, 769, 769, 808, 813], "highest_longitudinal_frequency_at_gamma_cm-1": 858, "frequencies_at_zone_boundary_cm-1": {"q = (0, 0, 1)": [66, 66, 76, 76, 114, 114, 134, 134, 174, 174, 179, 179, 219, 219, 253, 253, 275, 275, 364, 364, 390, 390, 410, 410, 434, 434, 500, 500, 759, 759, 769, 769, 796, 796, 816, 816], "q = (1/2, 1/2, 0)": [70, 70, 83, 83, 104, 104, 155, 155, 197, 197, 202, 202, 208, 208, 259, 259, 278, 278, 329, 329, 379, 379, 426, 426, 444, 444, 465, 465, 748, 748, 768, 768, 807, 807, 814, 814], "q = (1/2, 0, 1/2)": [72, 78, 81, 91, 103, 134, 151, 155, 160, 176, 195, 199, 221, 231, 239, 279, 279, 305, 327, 343, 379, 385, 400, 432, 439, 452, 474, 475, 742, 745, 770, 771, 783, 808, 810, 854]}, "dispersion_cm-1": {"(ζ, 0, 0)": {"ζ = 0": [0, 0, 0, 92, 92, 111, 144, 155, 184, 184, 189, 191, 227, 239, 239, 284, 284, 287, 304, 352, 376, 384, 432, 432, 445, 462, 464, 478, 742, 757, 764, 769, 769, 808, 813, 858], "ζ = 1/2*": [69, 74, 93, 95, 98, 129, 147, 156, 168, 173, 199, 200, 221, 232, 238, 273, 279, 296, 340, 341, 382, 384, 398, 430, 440, 451, 471, 479, 740, 747, 769, 771, 784, 808, 811, 853], "ζ = 1": [66, 66, 76, 76, 114, 114, 134, 134, 174, 174, 179, 179, 219, 219, 253, 253, 275, 275, 364, 364, 390, 390, 410, 410, 434, 434, 500, 500, 759, 759, 769, 769, 796, 796, 816, 816]}, "(ζ, ζ, 0)": {"ζ = 0": [0, 0, 0, 92, 92, 111, 144, 155, 184, 184, 189, 191, 227, 239, 239, 284, 284, 287, 304, 352, 376, 384, 432, 432, 445, 462, 464, 478, 742, 757, 764, 769, 769, 808, 813, 858], "ζ = 1/4*": [51, 62, 86, 94, 98, 108, 151, 162, 177, 184, 189, 196, 221, 245, 248, 258, 276, 305, 316, 348, 353, 405, 407, 434, 447, 458, 462, 471, 748, 749, 768, 769, 778, 809, 810, 850], "ζ = 1/2": [70, 70, 83, 83, 104, 104, 155, 155, 197, 197, 202, 202, 208, 208, 259, 259, 278, 278, 329, 329, 379, 379, 426, 426, 444, 444, 465, 465, 748, 748, 768, 768, 807, 807, 814, 814]}, "(0, 0, ζ)": {"ζ = 0": [0, 0, 0, 92, 92, 111, 144, 144, 184, 184, 189, 189, 227, 227, 239, 284, 284, 287, 344, 352, 376, 384, 384, 432, 432, 462, 478, 516, 757, 757, 764, 769, 769, 808, 813, 826], "ζ = 1/2*": [42, 42, 70, 87, 87, 117, 140, 140, 179, 179, 181, 183, 224, 224, 242, 273, 279, 279, 348, 373, 374, 388, 388, 433, 433, 444, 488, 511, 758, 758, 770, 770, 775, 810, 810, 823], "ζ = 1": [66, 66, 76, 76, 114, 114, 134, 134, 174, 174, 179, 179, 219, 219, 253, 253, 275, 275, 364, 364, 390, 390, 410, 410, 434, 434, 500, 500, 759, 759, 769, 769, 796, 796, 816, 816]}}, "density_of_states": {"bin_width_cm-1": 50, "percent_of_modes": [1, 11, 7, 13, 8, 9, 5, 7, 10, 7, 0, 0, 0, 0, 3, 10, 8, 1]}, "mean_frequency_cm-1": 375, "mean_frequency_by_element_cm-1": {"Am": 104, "As": 330, "O": 454}, "debye_temperature_of_the_mean_frequency_K": 719, "widest_gap_cm-1": 221, "branch_groups": [{"branches": 28, "range_cm-1": [0, 516], "kinetic_energy_percent": {"O": 61, "Am": 21, "As": 17}}, {"branches": 8, "range_cm-1": [737, 859], "kinetic_energy_percent": {"O": 86, "As": 14}}], "zero_point_energy_meV_per_atom": 69.7, "vibrational_free_energy_meV_per_atom": {"50 K": 69, "100 K": 68, "200 K": 57, "298 K": 40, "600 K": -49, "1000 K": -221}, "vibrational_entropy_J_per_K_mol_atoms": {"50 K": 1.7, "100 K": 5.7, "200 K": 13.7, "298 K": 20.4, "600 K": 35.1, "1000 K": 47.1}, "isochoric_heat_capacity_J_per_K_mol_atoms": {"50 K": 3.5, "100 K": 8.4, "200 K": 15.0, "298 K": 18.6, "600 K": 22.8, "1000 K": 24.1}, "isochoric_specific_heat_at_298_K_J_per_g_K": 0.292, "mean_on_site_force_constant_N_per_m": {"Am": 195, "As": 727, "O": 244}, "rms_displacement_along_one_axis_at_298_K_Å": {"Am": 0.067, "As": 0.06, "O": 0.083}, "rms_displacement_along_one_axis_at_0_K_Å": {"Am": 0.028, "As": 0.033, "O": 0.056}, "rms_displacement_by_axis_at_298_K_Å": {"Am": {"c": 0.064, "perpendicular to c": 0.069}, "As": {"c": 0.065, "perpendicular to c": 0.058}, "O": {"c": 0.083, "perpendicular to c": 0.083}}}, "ground_state": {"method": "r²SCAN", "program": "dft", "energy_above_hull_meV_per_atom": 0, "magnetic_order": "antiferromagnetic"}, "notes_on_the_results": {"notes": ["The zone's boundary is listed only where a wave doubles the cell. The softest mode there has 85% of its kinetic energy on Am, and moves the atoms mostly perpendicular to c. Am moves furthest.", "The forces are those of its calculated antiferromagnetic order at 0 K."]}, "run_times": {"this_property": ["r²SCAN single point, 43 runs (spin-polarised): from 68 s (12 atoms, 8×8×8 k-mesh) to 17 min (24 atoms, 256 k-points) on 16 vCPUs (Intel Xeon), summing to 5.7 h.", "PBEsol+U single point, 5 runs (12 atoms, spin-polarised): from 8 s (32 k-points, light settings) to 48 s (256 k-points) on 4 vCPUs (Intel Xeon), summing to 1.9 min.", "PBEsol+U search for the lowest filling of the orbitals, 2 runs (12 atoms, 16 k-points, spin-polarised, light settings): 6 to 33 s each on 4 vCPUs (Intel Xeon).", "PBEsol+U relaxation (12 atoms, 75 k-points, spin-polarised, 7 steps): 70 s on 4 vCPUs (Intel Xeon).", "PBEsol+U single point with band energies (12 atoms, 256 k-points, bands at 81 k-points, spin-polarised): 29 s on 16 vCPUs (Intel Xeon).", "PBEsol+U single point with band energies, 2 runs (12 atoms, 256 k-points, spin-polarised): 55 s (bands at 14 k-points) and 66 s (bands at 15 k-points) on 4 vCPUs (Intel Xeon).", "PBEsol+U DFPT permittivity and Born charges with their ground state (12 atoms, 128 k-points, 128-point k-mesh for the field's response in a reduced basis, 672-point k-mesh for the sum of the electric susceptibility, spin-polarised): 5.4 min on 16 vCPUs (Intel Xeon).", "phonopy, phonon spectrum and thermal properties from given force constants (12 atoms): 6 s on 4 vCPUs (AMD EPYC).", "phonopy, phonon density of states from given force constants (12 atoms): 4 s on 4 vCPUs (AMD EPYC).", "phonopy, phonon dispersion from given force constants (12 atoms): 2 s on 4 vCPUs (AMD EPYC).", "Together these used 93 vCPU-hours."]}}